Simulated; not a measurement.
{"formula": "Na2CdSnS4", "space_group": "I-4", "property": "relaxed structure and formation energy", "method": {"name": "r²SCAN+rVV10", "program": "dft", "known_error": "On compounds with a large volume per atom in our tests, it missed measured formation enthalpies by 0.06 eV per atom and volumes by 1.7% on average. Its competing phases and elements may have used one too. Put on one zero, their energies agreed within 0.13 meV per atom in nine of ten, but about one magnetic run in fifty ended in another state."}, "notes": ["A learned potential took the relaxation's first steps, and DFT finished it. No distortion of lower symmetry was looked for, except any that an order of spins or orbitals brings, so the crystal may be unstable against one.", "The values with spin–orbit coupling rest on a further run, with no atom moved. All the others leave it out.", "The hull is built from a list of measured and predicted phases of these elements, in the same method. Most of those were relaxed by a learned potential and then loosely by DFT, which in a few left the potential's cell as it was.", "A label such as Na1 counts that element's sites, in the structure's order.", "The formation energy is relative to bcc Na, hcp Cd, grey Sn and orthorhombic S₈.", "The gap in r²SCAN+rVV10 is typically 20 to 30% too narrow, by our tests."], "structure": {"cell": {"a": 6.538, "c": 9.685}, "sites": [["Na", "2a", 0, 0, 0], ["Na", "2c", 0, 0.5, 0.25], ["Cd", "2b", 0, 0, 0.5], ["Sn", "2d", 0, 0.5, 0.75], ["S", "8g", 0.2122, 0.2657, 0.6243]], "relaxed_in": "r²SCAN+rVV10", "before_relaxation": {"source": "a calculated one from the Materials Project", "space_group": "C2", "cell": {"a": 9.004, "b": 10.498, "c": 6.467, "beta": 133.8}, "sites": [["Na", "2a", 0, 0, 0], ["Na", "2b", 0, 0.2537, 0.5], ["Cd", "2a", 0, 0.4873, 0], ["Sn", "2b", 0, 0.7374, 0.5], ["S", "4c", 0.2115, 0.6117, 0.4719], ["S", "4c", 0.2296, 0.8597, 0.9403]]}}, "values": {"formation_energy_eV_per_atom": -0.938, "energy_above_hull_meV_per_atom": 49, "cohesive_energy_eV_per_atom": 3.36, "band_gap_eV": 2.37, "gap_is_direct": true, "least_direct_gap_eV": 2.37, "density_g_per_cm3": 3.25, "volume_Å3_per_atom": 25.87, "magnetic_order": "none", "formation_energy_with_spin_orbit_eV_per_atom": -0.936, "band_gap_with_spin_orbit_eV": 2.37, "least_direct_gap_with_spin_orbit_eV": 2.37, "dimensions_of_bonding": 3, "is_polar": false, "nearest_neighbours_Å": {"Sn–S": 2.4, "Cd–S": 2.53, "Na–S": 2.71}, "neighbours": {"Na1": "4 S at 2.71 Å [NaS₄ tetrahedron, angles 101 to 127°]", "Na2": "4 S at 2.84 Å [NaS₄, with angles of 101 and 129°]", "Cd": "4 S at 2.53 Å [CdS₄ tetrahedron, angles 103 to 123°]", "Sn": "4 S at 2.40 Å [SnS₄ tetrahedron, angles 105 to 119°]", "S": "1 Sn at 2.40 Å, 1 Cd at 2.53 Å and 2 Na at 2.71 and 2.84 Å"}, "lowest_mixture_of_other_formulas": [{"formula": "Na2SnS3", "space_group": "C2/c", "share_of_atoms": 0.75, "formation_energy_eV_per_atom": -1.053, "structure_is_by_analogy": true}, {"formula": "CdS", "space_group": "P6_3mc", "share_of_atoms": 0.25, "formation_energy_eV_per_atom": -0.786, "structure_is_from": "the Materials Project"}], "energy_above_that_mixture_meV_per_atom": 49}, "notes_on_the_results": {"notes": ["The crystal's relaxation began in space group C2 with 8 atoms in the primitive cell, and ended within 0.03 Å of the higher symmetry of space group I-4.", "Through its 4 S, each Na shares corners with 4 Na (Na–S–Na 94°), 4 Cd and 4 Sn. Through its 4 S, Cd shares corners with 8 Na and 4 Sn. Through its 4 S, Sn shares corners with 8 Na and 4 Cd.", "Another structure of this formula, one from the Materials Project in space group C2, lies 1 meV per atom above the crystal, which counts as a tie, and its volume is about 2% larger.", "No moments survive from a start with parallel spins.", "The band gap is direct, at Γ."]}, "run_times": {"relaxation_and_ground_state": ["r²SCAN+rVV10 single point, 2 runs (8 atoms): 8 s (3×3×3 k-mesh) and 19 s (48 k-points, spin-polarised) on 4 vCPUs (Intel Xeon).", "r²SCAN+rVV10 relaxation, 3 runs (8 atoms): from 10 s (48 k-points, 4 steps) to 17 s (48 k-points, 7 steps) on 4 vCPUs (AMD EPYC 9R45), summing to 38 s.", "r²SCAN+rVV10 single point with band energies, 2 runs (8 atoms, 48 k-points): 5 s (bands at 5 k-points) and 24 s (bands at 109 k-points) on 4 vCPUs.", "r²SCAN+rVV10+SOC single point with band energies (8 atoms, 3×3×3 k-mesh, bands at 9 k-points): 12 s on 4 vCPUs (AMD EPYC 9R45).", "Together these used 7.1 vCPU-minutes."]}}